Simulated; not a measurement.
{"material": "amorphous Hf₄₀Al₃₁Ta₂₉ oxide", "family": "amorphous high-κ oxides", "design": {"base": "Al", "second": "Ta", "second_percent": 29, "third": "Hf", "third_percent": 40, "fourth": null, "fourth_percent": 0, "nitrogen": 0}, "nominal_atomic_percent": {"Al": 10.37, "Hf": 13.38, "O": 66.56, "Ta": 9.7}, "method": "The learned potential PET-MAD-S 1.6 cooled 6 melts of about 100 atoms (starting temperature 4400 to 4500 K) at 96 to 99 K/ps, with its pressure corrected to DFT's, to 45% of their starting temperature, and then to 300 K in a few ps. r²SCAN+rVV10 then relaxed each glass's atoms and volume at 0 K. Springs kept the hot anions from pairing. So fast a quench leaves more disorder than a real glass has, and the composition may really crystallise or unmix. VASP then calculated the cells in r²SCAN+rVV10 at one k-point, without spin. A cell counts as relaxed if no force is over 0.15 eV/Å. A learned potential proposes how the ions follow a strain or a field, and directions in which it slides are pinned. That can leave one cell's modulus a fifth too high. The moduli are Voigt's averages, an upper bound. Neighbours are counted within 1.32 times the cation's usual distance to its three nearest anions, and their means are over the cations. The mean bond length averages each kind of bond's median. The formation energy is from the elements' crystals and molecules, whose runs had their own cutoff and k-meshes, with no correction. The electrons' responses are plain r²SCAN's. The spectrum is of independent electrons on a finer mesh, with the empty bands raised by HSE06's shift. Tauc's line is fitted where α is 30,000 to 200,000 per cm, and no gap is given where it ends well below the cells' lowest transitions. The index is at 633 nm, from ε∞ in a finite field, with that spectrum's dispersion.", "check_against_measurements": {"summary": "Against measurements on dense films and bulk glasses of oxides and oxynitrides, this method's mean error, and its root-mean-square error in a change, were: density 1% low and 5% (45 cases); Young's modulus 18% low and 21% (29 cases); index 1% high and 3% (34 cases); dielectric constant κ 3% low and 37% (76 cases); Tauc gap 13% low and 23% (31 cases, and 1 with no value). Over amorphous materials of all sorts, they were 1% high and 2% for 50 bond lengths, and 1% high and 13% for 53 coordination numbers. No formation energy or thermal conductivity was compared.", "properties": {"density": {"bar": "met", "least_change_taken_as_resolved": "12%"}, "Young's modulus": {"bar": "missed, with an error in a change of 21% (23% among films), against a bar of 11% and 64% for predicting no change", "least_change_taken_as_resolved": "26%"}, "refractive index": {"bar": "missed, with an error in a change of 4.1% among films, against a bar of 3.5% and 19% for predicting no change", "least_change_taken_as_resolved": "7%"}, "dielectric constant κ": {"bar": "missed, with an error in a change of 37% (45% among films), against a bar of 15% and 90% for predicting no change", "least_change_taken_as_resolved": "57%"}, "Tauc gap": {"bar": "missed, with an error in a change of 23%, against a bar of 9% and 39% for predicting no change", "least_change_taken_as_resolved": "26%"}, "mean bond length": {"bar": "missed, with an error in a change of 2.7% among films, against a bar of 2% and 22% for predicting no change", "least_change_taken_as_resolved": "4%"}, "mean coordination number": {"bar": "missed, with an error in a change of 13% (15% among films), against a bar of 10% and 69% for predicting no change", "least_change_taken_as_resolved": "17%"}}}, "density_g_per_cm3": {"mean": 7.465, "standard_error": 0.102, "cells": 6}, "youngs_modulus_gpa": {"mean": 129.52, "standard_error": 3.732, "cells": 6}, "refractive_index": {"mean": 1.985, "standard_error": 0.008, "cells": 4}, "static_dielectric_constant": {"mean": 15.571, "standard_error": 0.654, "cells": 4}, "tauc_gap_ev": {"mean": 5.165, "standard_error": 0.035, "cells": 4}, "mean_coordination": {"mean": 5.71, "standard_error": 0.095, "cells": 6}, "mean_bond_length_angstrom": {"mean": 1.993, "standard_error": 0.004, "cells": 6}, "formation_energy_ev_per_atom": {"mean": -3.351, "standard_error": 0.009, "cells": 6}, "reuss_lower_bound_on_youngs_modulus_gpa": 115.073, "neighbours": {"Al": {"O": {"number": 4.79, "median_distance_angstrom": 1.82}}, "Hf": {"O": {"number": 6.338, "median_distance_angstrom": 2.103}}, "O": {"Al": {"number": 0.746, "median_distance_angstrom": 1.82}, "Hf": {"number": 1.274, "median_distance_angstrom": 2.103}, "Ta": {"number": 0.849, "median_distance_angstrom": 1.98}}, "Ta": {"O": {"number": 5.828, "median_distance_angstrom": 1.98}}}, "spectrum": {"note": "Near and below the gap it includes the defect states that so fast a quench leaves.", "photon_energy_ev": [4.2, 4.7, 5.2, 5.7, 6.2, 6.7, 7.2, 7.7, 8.2], "epsilon_2": [0.002, 0.009, 0.069, 0.466, 1.579, 2.98, 3.768, 4.093, 4.224]}, "notes_on_the_results": {"remarks": ["HSE06's highest filled and lowest empty levels at Γ, which may be a defect's, lie 5.02, 4.13, 5.09, 4.94 eV apart in the cells. It puts the six levels on each side of the gap 1.11 eV further apart, on average, than r²SCAN does.", "Tauc's line is fitted to the cells' mean r²SCAN spectrum of independent electrons, raised by that much, where α is 30,000 to 200,000 cm⁻¹. α first reaches 10,000 cm⁻¹ at 5.30 eV and 100,000 cm⁻¹ at 5.90 eV.", "The cells' own indices are 1.995, 1.965, 2.002, 1.978, and those cells' mean density is 7.349 g/cm³."]}, "run_times": ["melt and quench on the learned potential PET-MAD-S 1.6 (with VASP's single points, to correct its pressure), 6 runs (99 to 101 atoms): 3,480 to 7,638 s each on 4 vCPUs (AMD EPYC, Intel Xeon).", "r²SCAN+rVV10 relaxation in VASP, 6 runs (99 to 101 atoms): 284 to 889 s each on 16 vCPUs (AMD EPYC, Intel Xeon).", "r²SCAN response to a field in VASP, 4 runs (99 to 101 atoms): 1,167 to 2,061 s each on 16 vCPUs (AMD EPYC).", "r²SCAN+rVV10 force constants in VASP, 4 runs (99 to 101 atoms): 542 to 781 s each on 16 vCPUs (AMD EPYC, Intel Xeon).", "r²SCAN+rVV10 elastic constants in VASP, 6 runs (99 to 101 atoms): 642 to 1,543 s each on 16 vCPUs (AMD EPYC, Intel Xeon).", "HSE06 levels in VASP, 4 runs (99 to 101 atoms): 144 to 294 s each on 16 vCPUs (AMD EPYC, Intel Xeon).", "r²SCAN optical spectrum in VASP, 4 runs (99 to 101 atoms): 393 to 650 s each on 16 vCPUs (AMD EPYC, Intel Xeon)."]}